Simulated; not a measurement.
{"formula": "MnO", "space_group": "R-3m", "property": "relaxed structure and ground state", "method": {"name": "vdW-DF3-opt2", "program": "VASP 6.6.1", "in_general": "The crystal is relaxed with density functional theory in VASP, a plane-wave PAW code, using vdW-DF3-opt2, a nonlocal van der Waals functional, with spin. DFT starts from a learned potential's guess (PET-MAD or PET-OMat) where that lies near the starting structure, and from the starting structure too where the guess goes far. A few collinear magnetic orders are tried wherever a moment survives, and the relaxation keeps the starting symmetry unless such an order lowers it. All this is at 0 K, for perfectly ordered crystals, without zero-point energy, spin–orbit coupling or a Hubbard U. VASP gives the energies, forces and stresses, and our own optimiser moves the atoms and the cell, with the stress corrected for the finite cutoff.", "caveats": ["This functional's exchange is a GGA's, which makes a magnetic insulator's gap far too narrow, or closes it. In our test rev-vdW-DF2 gave NiCl₂ 1.0 eV, where HSE06 gave 4.2."]}, "notes": ["This functional's exchange is a GGA's, which makes a magnetic insulator's gap far too narrow, or closes it. In our test rev-vdW-DF2 gave NiCl₂ 1.0 eV, where HSE06 gave 4.2."], "values": {"volume_Å3_per_atom": 10.59, "density_g_per_cm3": 5.56, "formation_energy_eV_per_atom": -1.4, "band_gap_eV": 0.97, "least_direct_gap_eV": 1.22, "magnetic_order": "antiferromagnetic", "net_spin_moment_μB_per_formula_unit": 0.0, "largest_atomic_spin_moment_μB": 4.0}, "structure": {"cell": {"a": 3.158, "c": 7.356}, "sites": [["Mn", "3a", 0, 0, 0], ["O", "3b", 0, 0, 0.5]], "relaxed_in": "vdW-DF3-opt2", "starting_structure": "a measured one from the Crystallography Open Database", "before_relaxation": {"space_group": "Fm-3m", "cell": {"a": 4.446}, "sites": [["Mn", "4a", 0, 0, 0], ["O", "4b", 0.5, 0.5, 0.5]]}}, "measured": ["Measured at an unlisted temperature, in space group Fm-3m: a = 4.446 Å (Zhang, Physics and Chemistry of Minerals, 1999; COD 9006658). The relaxed volume is 3.6% smaller. The relaxed crystal is less symmetric than the measured one: its cell's shape differs by strains of up to 3.4%."], "notes_on_the_results": {"notes": ["Relaxed MnO: space group R-3m, 2 atoms in the primitive cell, 10.59 Å³ per atom, 5.56 g/cm³", "The crystal began in space group Fm-3m with 2 atoms in the primitive cell, and lost some of that symmetry.", "Neighbours: Mn has 6 O at 2.20 Å [MnO₆ octahedron]. O has 6 Mn at 2.20 Å. The shortest Mn–Mn distance is 3.06 Å.", "Formation energy: −1.400 eV per atom, from antiferromagnetic fcc Mn (space group Fm-3m, not its usual form) and O₂ molecules.", "Magnetism: antiferromagnetic, with no net moment. Spins are opposed in all of the Mn–Mn pairs at 3.06 Å and in none at 3.16 Å. The spins form alternating (001) layers, 2.5 Å apart. In the usual cubic axes of the undistorted crystal, they are (111) layers. The pairs that O bridges at over 140° are Mn–O–Mn at 4.39 Å (180°), all opposed. The moments within atomic spheres, whose radii are about 0.4 of each atom's shortest bond and so grow with it, are Mn ±4.00 μB.", "This is the lowest state found from six collinear starts. On the structure relaxed from parallel spins, rougher runs with fewer k-points give the states these energies in meV per Mn, by the share of Mn–Mn pairs that are opposed: this order (half at 3.10 Å and all at 4.38 Å), −133; 2/3 at 3.10 Å and 1/3 at 4.38 Å, −95; 2/3 at 3.10 Å and none at 4.38 Å, −66; 1/3 at 3.10 Å and 1/3 at 4.38 Å, −53; parallel, 0. With each relaxed and with the full k-points, this state lies 147 meV per Mn below parallel spins. The list leaves out further states, from −40 up. In the list, the states at −95, −66, −53 and 0 are metals.", "Band gap (vdW-DF3-opt2): 0.97 eV, indirect. The least direct gap is 1.22 eV. That is in the zone of the magnetic cell, which is twice as large as the crystal's primitive cell and folds its bands."]}, "run_times": {"this_calculation": ["VASP, vdW-DF3-opt2 single point, 11 runs (spin-polarised): from 14 s (2 atoms, 1,024 k-points, light settings) to 58 s (8 atoms, 256 k-points, light settings) on 16 vCPUs, summing to 5.4 min.", "The learned potential PET-OMat, finite-difference Hessian to precondition DFT's relaxation, 3 runs: from 7 s (2 atoms) to 18 s (4 atoms) on 4 vCPUs (AMD EPYC), summing to 33 s.", "VASP, vdW-DF3-opt2 relaxation, 3 runs (spin-polarised): from 64 s (2 atoms, 17×17×17 k-mesh, 3 steps) to 87 s (2 atoms, 2,000 k-points, 4 steps) on 16 vCPUs, summing to 3.8 min.", "VASP, vdW-DF3-opt2 single point with band energies (4 atoms, 500 k-points, bands at 210 k-points, spin-polarised): 84 s on 16 vCPUs (Intel Xeon).", "Together these used 2.9 vCPU-hours."]}}